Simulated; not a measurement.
{"formula": "Nb2FePdSn2", "space_group": "I-42d", "property": "piezoelectric response", "method": {"name": "r²SCAN, from the Berry phases and stresses of strained cells, the Born charges and the vibrations at Γ, at 0 K", "program": "dft", "known_error": "In our tests of r²SCAN on three crystals like wurtzite, d₃₃ was 2 to 20% from the measured one, and a soft crystal's coefficients, or those whose electrons' and atoms' parts largely cancel, can be much further off."}, "notes": ["The coefficients are the independent ones of one domain, in Voigt's notation, with x along a and y in the plane of a and b. e is for a held strain, and d for a free crystal. Both change sign in the inverted crystal.", "The values leave out spin–orbit coupling.", "The remaining notes are on the crystal's structure and ground state.", "r²SCAN puts the magnetic metals Cr, Fe and Co too low in energy beside many of their compounds, so one that has been made can seem unstable, most of all where that element is among its competing phases.", "In an intermetallic compound, boride, carbide or silicide of a transition metal, the gap in r²SCAN can be too wide as well as too narrow."], "structure": {"cell": {"a": 6.101, "c": 12.091}, "sites": [["Nb", "8d", 0.2289, 0.25, 0.125], ["Fe", "4a", 0, 0, 0], ["Pd", "4b", 0, 0, 0.5], ["Sn", "8d", 0.7554, 0.25, 0.125]], "relaxed_in": "r²SCAN", "starting_structure": "a calculated one from the Open Quantum Materials Database"}, "values": {"largest_longitudinal_e_C_per_m2": 1.91, "largest_longitudinal_d_pC_per_N": 15.0, "largest_shear_d_pC_per_N": 34.5, "size_of_hydrostatic_d_pC_per_N": 0.0, "largest_longitudinal_g_mV_m_per_N": 37.4, "largest_thickness_coupling_k2_percent": 4.0, "largest_shear_thickness_coupling_k2_percent": 11.8, "largest_clamped_film_e31f_C_per_m2": 2.44, "largest_harvesting_figure_GPa": 15.3, "e_C_per_m2": {"e14": 1.47, "e36": 2.02}, "d_pC_per_N": {"d14": 21.6, "d36": 34.5}, "elastic_constants_GPa": {"C11": 256, "C12": 116, "C13": 109, "C33": 265, "C44": 67.7, "C66": 58.5}}, "ground_state": {"method": "r²SCAN", "program": "dft", "energy_above_hull_meV_per_atom": 48, "magnetic_order": "none"}, "notes_on_the_results": {"notes": ["The longitudinal e is largest in size along (x, y, z) = (0.58, 0.58, 0.58), at +1.91 C/m². Of that, +0.55 comes from the electrons with the atoms held, and +1.36 from the atoms' shifts.", "A plate's most nearly longitudinal thickness vibration has a coupling k² of up to 4.0%, with the plate's normal along (x, y, z) = (0.58, 0.58, 0.57). Along it, the static permittivity with the cell held is 40.3, and the stiffness against stretching is 247 GPa. A shear thickness vibration's k² is up to 11.8%, with the normal along (x, y, z) = (0.73, 0.00, 0.69). Its motion is along (x, y, z) = (0.00, 1.00, 0.00), with an e of 1.74 C/m² in size and a stiffness at zero field of 62.8 GPa. The static permittivity along that normal is 40.8.", "In a film that its substrate holds in the plane, the transverse coefficient e₃₁,f, which is the charge on its faces for a stretch in the plane, is up to 2.44 C/m² in size, with the film's normal along (x, y, z) = (0.43, 0.43, 0.80). With that normal, e₃₁,f is −2.44 C/m² for a stretch along (x, y, z) = (0.71, −0.71, 0.00), against −0.45 for one across that. Of the −2.44, −0.60 comes from the electrons with the atoms held, and −1.84 from the atoms' shifts. The harvesting figure e₃₁,f²/ε is up to 15.3 GPa, with the normal along (x, y, z) = (0.44, 0.44, 0.79), where the film's relative permittivity is 43.9.", "In size, the largest longitudinal d is 15.0 pC/N, along (x, y, z) = (0.58, 0.58, 0.58). The largest voltage coefficient g of a plate with electrodes on its faces, which is d over the free crystal's permittivity, both along its normal, is 37.4 mV m/N, along (x, y, z) = (0.59, 0.59, 0.56). The largest shear coefficient of any cut is 34.5 pC/N in size, with the field along c, and the shear in the plane normal to the field. The crystal isn't polar, so an equal pressure on all sides gives no polarisation."]}, "run_times": {"this_property": ["r²SCAN DFPT Γ-point phonons, permittivity and Born charges with their ground state (12 atoms, 5×5×5 k-mesh, 8×8×8 k-mesh for the density and further k-points of its own for the field's response): 3.0 min on 16 vCPUs (Intel Xeon).", "r²SCAN single point with Berry-phase polarisation (12 atoms, 8×8×8 k-mesh): 46 s on 4 vCPUs (Intel Xeon).", "r²SCAN single point with Berry-phase polarisation, 4 runs (12 atoms, 8×8×8 k-mesh): 17 to 46 s each on 16 vCPUs, summing to 1.8 min.", "Together these used 80 vCPU-minutes."]}}